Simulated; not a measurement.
{"formula": "NaTlBr2", "space_group": "R-3m", "property": "band gap", "method": {"name": "HSE06, without phonons or spin–orbit coupling, but for the values that name the coupling", "program": "dft", "known_error": "In our tests on ten halides of Tl or Pb, HSE06 without spin–orbit coupling missed the measured gap by 0.3 eV on average, either way."}, "notes": ["The change that spin–orbit coupling makes to the gap is from HSE06 made self-consistent with it.", "In our tests on five halides of Tl or Pb, HSE06's gap with the coupling was 0.4 to 1.0 eV narrower than the measured one.", "Coordinates of k are in the reciprocal axes of the conventional cell."], "values": {"band_gap_eV": 3.53, "gap_type": "indirect", "valence_top_at": "zone-boundary point k = (0, 0, 1.5)", "conduction_bottom_at": "zone-boundary point k = (0, 0.5, 1)", "least_direct_gap_eV": 3.85, "least_direct_gap_at": "zone-boundary point k = (0, 0, 1.5)", "band_gap_with_spin_orbit_eV": 3.34, "least_direct_gap_with_spin_orbit_eV": 3.66}, "structure": {"cell": {"a": 4.321, "c": 22.625}, "sites": [["Na", "3a", 0, 0, 0], ["Tl", "3b", 0, 0, 0.5], ["Br", "6c", 0, 0, 0.2616]], "relaxed_in": "r²SCAN+rVV10", "starting_structure": "a calculated one from the Alexandria database"}, "ground_state": {"method": "r²SCAN+rVV10", "program": "dft", "energy_above_hull_meV_per_atom": 28, "band_gap_eV": 3.04, "band_gap_with_spin_orbit_eV": 2.85, "magnetic_order": "none"}, "run_times": {"this_property": ["HSE06 single point with band energies (4 atoms, 49 k-points, bands at 3 k-points): 8 s on 16 vCPUs (Intel Xeon).", "HSE06 single point (4 atoms, 32 k-points): 3 s on 16 vCPUs (AMD EPYC).", "HSE06+SOC single point (4 atoms, 32 k-points): 18 s on 16 vCPUs (Intel Xeon).", "Together these used 7.7 vCPU-minutes."]}}